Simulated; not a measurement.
{"formula": "BaPa4O10", "space_group": "R-3m", "property": "band gap", "method": {"name": "HSE06, without phonons or spin–orbit coupling", "program": "dft", "known_error": "We have no test on such magnets, and in our tests on four magnetic dioxides of actinides HSE06 missed the measured gap by 0.3 eV on average."}, "notes": ["The least direct gap is taken within one spin.", "HSE06's band edges were sought on its k-mesh, at points where the ground state's bands lie at or near their edges, and where its own levels pointed to a narrower gap. So a place that symmetry doesn't fix is usually taken from those bands, and is only rough.", "HSE06 with spin–orbit coupling isn't set up here for magnets.", "Spin–orbit coupling, which is left out, splits a partly filled f shell, and may change this gap markedly.", "Coordinates of k are in the reciprocal axes of the conventional cell.", "The remaining notes are on the crystal's structure and ground state.", "Few compounds of Pa have been made, so a missing competing phase is likelier than usual.", "A partly filled 5f shell has several states in r²SCAN, and a calculation can end in one that is up to 0.1 eV per atom above the lowest, with another gap and another ranking of the magnetic orders.", "r²SCAN can give a metal moments that are too large, or that the real one lacks, and can choose the wrong order."], "caution": "The crystal's structure or ground state is in some doubt; see the notes after the results.", "structure": {"cell": {"a": 3.919, "c": 48.521}, "sites": [["Ba", "3a", 0, 0, 0], ["Pa", "6c", 0, 0, 0.1988], ["Pa", "6c", 0, 0, 0.4033], ["O", "6c", 0, 0, 0.0608], ["O", "6c", 0, 0, 0.1506], ["O", "6c", 0, 0, 0.2456], ["O", "6c", 0, 0, 0.3614], ["O", "6c", 0, 0, 0.4523]], "relaxed_in": "r²SCAN", "starting_structure": "a guess, made by putting other elements into another crystal's structure, and relaxing or resizing it with learned potentials"}, "values": {"band_gap_eV": 0.32, "gap_type": "indirect", "valence_top_at": "Γ", "conduction_bottom_at": "near k = (0.45, 0.1, 0.5)", "least_direct_gap_eV": 0.75, "least_direct_gap_at": "Γ", "band_gap_with_spin_orbit_eV": null, "sizes_of_the_largest_moments_within_atomic_spheres_μB": {"Pa": 0.77}}, "ground_state": {"method": "r²SCAN", "program": "dft", "energy_above_hull_meV_per_atom": 12, "band_gap_eV": 0.0, "band_gap_with_spin_orbit_eV": 0.0, "magnetic_order": "ferromagnetic", "kind_of_order_is_decided_in_this_method": false}, "notes_on_the_results": {"notes": ["Both edges belong to the majority spin.", "The remaining notes are on the crystal's structure and ground state.", "The ground state's moments on protactinium are the spins alone, without the orbital moments that spin–orbit coupling brings. The real moments on protactinium, and their order, may be quite different, or they may vanish.", "The magnetic order is undecided, since the lowest states are too close to rank with confidence.", "The ground state's Fermi level lies about 0.6 eV above a gap of about 2.9 eV, with 2 electrons between them for every 15 atoms. r²SCAN puts the filled 5f levels of protactinium too high and the empty ones too low, which can close a gap, and then makes its magnetic order unreliable. Such salts are usually insulators, so the real crystal may well have a gap.", "Spin–orbit coupling takes the ground state's density of states at the Fermi level from 0.32 to 0.50 per eV per atom. So large a change may come from a sharp peak, and is then unreliable.", "Spin–orbit coupling takes the ground state's largest spin moment from 0.64 to 0.38 μB."]}, "run_times": {"this_property": ["HSE06 single point with band energies, 3 runs (15 atoms, 80 k-points, spin-polarised): from 32 min (bands at 5 k-points) to 54 min (bands at 11 k-points) on 16 vCPUs (Intel Xeon), summing to 2.0 h.", "PBEsol+U single point, 3 runs (15 atoms, 15 k-points, spin-polarised): 39 s to 2.9 min each on 4 vCPUs (Intel Xeon), summing to 4.3 min.", "PBEsol+U search for the lowest filling of the orbitals (15 atoms, 15 k-points, spin-polarised, light settings): 2.9 min on 4 vCPUs (Intel Xeon).", "Together these used 33 vCPU-hours."]}}